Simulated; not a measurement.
{"formula": "YCu2Ge2", "space_group": "I4/mmm", "property": "electron–phonon coupling and superconductivity", "method": {"name": "Harmonic phonons and their coupling to the electrons by linear response in r²SCAN, without spin–orbit coupling, and then the isotropic Eliashberg equations, with an assumed μ* of 0.13, the conventional value (arXiv:cond-mat/9604124), which we take at the phonons' root mean square energy", "program": "dft", "known_error": "In our tests on 39 superconductors it gave 0.3 to 5.5 times the measured transition temperature, and typically 1.3 times, on 20 its λ was typically 1.5 times the value inferred from experiment, and a few metals that hardly superconduct, or don't, got transitions of up to 12 K."}, "notes": ["The mesh of phonons stands for a supercell 11 Å wide. The electrons' smearing of 0.4 eV, with which the phonons were calculated, can hide a weak charge-density wave. For the sums over the Fermi surface, the phonons and their coupling were interpolated onto a much denser mesh.", "A transition temperature of zero means that none was found down to 0.1 K."], "caution": "Some of these results are doubtful; see the notes after them.", "values": {"electron_phonon_coupling_lambda": 0.27, "lambda_by_the_element_that_moves": {"Y": 0.06, "Cu": 0.11, "Ge": 0.1}, "three_lowest_branches_share_of_lambda_percent": 34, "most_strongly_coupled_share_of_the_zone_that_gives_half_of_lambda_percent": 38, "superconducting_temperature_K": 0.0, "superconducting_temperature_at_other_mu_star_K": {"0.10": 0, "0.16": 0}, "superconducting_temperature_anisotropic_K": 0.0, "sommerfeld_coefficient_with_phonon_enhancement_mJ_per_K2_per_mol_of_formula_units": 3.5, "states_of_both_spins_at_fermi_level_per_eV_per_atom": 0.23, "plasma_energy_eV": 4.8, "root_mean_square_fermi_speed_1e6_m_per_s": 0.79, "coupling_weighted_logarithmic_mean_phonon_energy_meV": 15, "coupling_weighted_root_mean_square_phonon_energy_meV": 18, "lambda_times_mean_square_phonon_energy_meV2": 84, "phonon_energy_below_which_half_of_lambda_lies_meV": 15, "highest_phonon_energy_meV": 34}, "structure": {"cell": {"a": 4.033, "c": 10.257}, "sites": [["Y", "2a", 0, 0, 0], ["Cu", "4d", 0, 0.5, 0.25], ["Ge", "4e", 0, 0, 0.3805]], "relaxed_in": "r²SCAN", "starting_structure": "a calculated one from the Materials Project"}, "ground_state": {"method": "r²SCAN", "program": "dft", "energy_above_hull_meV_per_atom": 0, "magnetic_order": "none"}, "notes_on_the_results": {"notes": ["The density of states is averaged over much less than 0.1 eV, and a mean over that range differs from it.", "With an eighth of the points on the mesh for the Fermi surface, λ comes out 4% lower. The density of states on the mesh for the Fermi surface is 5% below the converged one, so λ is probably about as much too low. The figure that is given for the states at the Fermi level is the converged one, and not the mesh's. The phonons' own mesh wasn't refined. At q = (0.5, 0, 0.5) in the reciprocal axes of the cell that is given, where a distortion would double the primitive cell, the phonons are merely interpolated, so an instability there could be missed."]}, "run_times": {"this_property": ["r²SCAN single point, 2 runs (5 atoms): 5 s (128 k-points) and 9 s (1,125 k-points) on 4 vCPUs (AMD EPYC).", "r²SCAN relaxation (5 atoms, 512 k-points, 2 steps): 9 s on 4 vCPUs (AMD EPYC).", "r²SCAN DFPT electron–phonon coupling with its ground state, Boltzmann resistivity and Eliashberg equations (5 atoms, 432 k-points, 16-point q-mesh, 8,192-point fine k- and q-mesh): 41 min on 16 vCPUs (AMD EPYC).", "Together these used 11 vCPU-hours."]}}